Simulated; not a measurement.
{"formula": "CuPuF6", "space_group": "P-1", "property": "magnetic ground state among collinear orders", "method": {"name": "r²SCAN", "program": "dft", "known_error": "On compounds of Ce, Yb and the actinides in our tests, it told rightly whether a magnet has a net moment or is an antiferromagnet in 29 of 41, and gave moments to 30 of 43 that have no magnetic order."}, "notes": ["The moments are spins alone, and a site's is that within a sphere whose radius is about 0.4 of its atom's shortest bond.", "A label such as F1 counts that element's sites, in the structure's order.", "The values with spin–orbit coupling rest on a further run, with no atom moved and the spins started along c. All the others leave it out. A small change in an actinide's spin doesn't show that the coupling matters little.", "A partly filled 5f shell has several states in r²SCAN, and a calculation can end in one that is up to 0.1 eV per atom above the lowest, with another gap and another ranking of the magnetic orders. An order of the 5f electrons can distort a crystal far more here than it really does: in our tests it strained a cubic one by 3.5%.", "The moments on plutonium are the spins alone, without the orbital moment, which opposes the spin and is usually as large or larger. The real moments on plutonium, and their order, may be quite different, or they may vanish.", "r²SCAN puts the filled 5f levels of plutonium too high and the empty ones too low, so the real gap may be much wider than r²SCAN's, as it was by 1.5 to 2 eV in our tests of three dioxides."], "caution": "Some of these results are doubtful; see the notes after them.", "structure": {"cell": {"a": 5.089, "b": 5.166, "c": 5.734, "alpha": 89.74, "beta": 65.31, "gamma": 62.4}, "sites": [["Cu", "1a", 0, 0, 0], ["Pu", "1g", 0, 0.5, 0.5], ["F", "2i", 0.1313, 0.1027, 0.2377], ["F", "2i", 0.14, 0.2333, 0.7712], ["F", "2i", 0.4968, 0.3995, 0.2544]], "relaxed_in": "r²SCAN", "starting_structure": "a calculated one from the Open Quantum Materials Database"}, "values": {"magnetic_order": "ferrimagnetic", "kind_of_order_is_decided_in_this_method": false, "net_moment_μB_per_formula_unit": 3.0, "magnetisation_T": 0.3, "site_moments_μB": {"Cu": -0.79, "Pu": 3.45, "F1": -0.05, "F2": -0.05}, "with_spin_orbit": {"sizes_of_spin_moments_μB": {"Cu": 0.78, "Pu": 3.29}, "net_spin_moment_μB_per_formula_unit": 2.85}, "without_it_on_the_same_k_points": {"sizes_of_spin_moments_μB": {"Cu": 0.79, "Pu": 3.45}, "net_spin_moment_μB_per_formula_unit": 3.0}, "list_of_orders": [{"order": "spins opposed in 2/3 of the Cu–Pu pairs at 3.92 Å and 1/3 of the Cu–Cu pairs at 5.85 Å", "energy_meV_per_magnetic_atom": -91}, {"order": "spins opposed in 2/3 of the Cu–Pu pairs at 3.92 Å and 2/3 of the Cu–Cu pairs at 5.85 Å", "energy_meV_per_magnetic_atom": -90}, {"order": "spins opposed in half of the Cu–Pu pairs at 3.92 Å and 1/3 of the Cu–Cu pairs at 5.85 Å", "energy_meV_per_magnetic_atom": -83}, {"order": "the ground state's order (spins opposed in all of the Cu–Pu pairs at 3.92 Å and none of the Cu–Cu pairs at 5.85 Å)", "energy_meV_per_magnetic_atom": 0}]}, "ground_state": {"method": "r²SCAN", "program": "dft", "energy_above_hull_meV_per_atom": 68}, "notes_on_the_results": {"notes": ["By their coarse meshes of k-points, the list's energies can be several meV off.", "The crystal's relaxation began in space group R-3 with 8 atoms in the primitive cell, and didn't keep that symmetry.", "The magnetic order is undecided, since the states that were compared may fill their orbitals differently. The values are for the one that ends lowest. Spins are opposed in all of the Cu–Pu pairs at 3.85 Å and in all at 3.87 Å.", "This is the lowest state found from 14 collinear starts. The list's distances and energies, per Cu or Pu atom, are from rougher runs with fewer k-points, on the structure relaxed from parallel spins. With the two compared states relaxed and with the full k-points, this state lies 183 meV per Cu or Pu atom below parallel spins. The order that is lowest in the list has no final run to set against this one, so the pattern of the opposed spins is in doubt. The list leaves out further states, from −83 up. In the list, the state at 0 is a metal.", "This order ends lower than in the list, after a relaxation that strains the crystal by up to 5.1% and shifts atoms by up to 0.12 Å.", "The starting structure's symmetry leaves electrons in a partly filled degenerate level, which this order's lower symmetry splits. Parallel spins weren't found with it split alike, so the difference between the two isn't a coupling of spins alone.", "This order would keep the crystal's symmetry, but gains by a distortion that changes it, to which another order led."]}}